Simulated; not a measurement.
{"formula": "Sr2CoMoO6", "space_group": "C2/m", "property": "dielectric response", "method": {"name": "r²SCAN+U (U = 2.3 eV on Co and 2.7 eV on Mo) finite displacements for the vibrations and the Born charges, by forces and Berry phases, and HSE06 perturbation theory for the electronic permittivity, at 0 K, in its magnetic order", "program": "dft", "known_error": "In our tests of this method on magnetic insulators in which HSE06 gave a value, most of them with a U, the electronic permittivity was typically 5% from the measured one (12 crystals, whose mean errors reached 10%), and the static one typically 7% (15, many measured at room temperature, whose mean errors reached 21%)."}, "notes": ["Perturbation theory here doesn't take r²SCAN with spin, so the electronic permittivity is HSE06's, on the same structure.", "The indices and the reflectance, at normal incidence, hold well below the gap and above the vibrations, and the polarisability is by Clausius and Mossotti's relation. A single permittivity is a mean over directions, and the single index and the reflectance follow from the mean electronic permittivity. The principal indices are listed lowest first, and the birefringence is their spread.", "Tensors have x along a and y in the plane of a and b, and a Born tensor is that of the atom at its site's listed position, with a row for each direction of the field. An element's sites are numbered in the structure's order.", "The listed frequencies are harmonic, at Γ and transverse, with each degenerate set given once. Stability away from Γ wasn't calculated.", "The remaining notes are on the crystal's structure and ground state.", "In our tests on oxides, the gap in r²SCAN with a U missed measured ones by 0.5 eV on average, and was about as often too wide as too narrow.", "r²SCAN+U can choose the wrong magnetic order, or give one to a crystal that really has none.", "With a U, an order of the d orbitals can distort a crystal far more than it really does."], "structure": {"cell": {"a": 9.689, "b": 5.58, "c": 5.632, "beta": 125.52}, "sites": [["Sr", "4i", 0.2512, 0, 0.7553], ["Co", "2a", 0, 0, 0], ["Mo", "2d", 0, 0.5, 0.5], ["O", "4i", 0.2602, 0, 0.3149], ["O", "8j", 0.0289, 0.2593, 0.7677]], "relaxed_in": "r²SCAN+U (U = 2.3 eV on Co and 2.7 eV on Mo)", "starting_structure": "a calculated one from the Materials Project"}, "values": {"static_permittivity": 23.7, "electronic_permittivity": 4.85, "ionic_permittivity": 18.8, "refractive_index": 2.2, "principal_refractive_indices": [2.193, 2.203, 2.212], "birefringence": 0.019, "reflectance_below_the_gap": 0.141, "electronic_polarisability_Å3_per_formula_unit": 16.6, "static_permittivity_tensor": [[21.4, 0, 2.4], [0, 25.3, 0], [2.4, 0, 24.3]], "electronic_permittivity_tensor": [[4.81, 0, 0.01], [0, 4.85, 0], [0.01, 0, 4.89]], "born_charges_e": [{"site": "Sr", "mean": 2.57, "tensor": [[2.55, 0, -0.12], [0, 2.57, 0], [0.03, 0, 2.59]]}, {"site": "Co", "mean": 2.66, "tensor": [[2.61, 0, 0.2], [0, 2.57, 0], [-0.15, 0, 2.79]]}, {"site": "Mo", "mean": 7.8, "tensor": [[7.73, 0, 0.02], [0, 7.81, 0], [0.12, 0, 7.85]]}, {"site": "O1", "mean": -2.61, "tensor": [[-3.85, 0, -0.97], [0, -1.65, 0], [-1.04, 0, -2.33]]}, {"site": "O2", "mean": -2.59, "tensor": [[-1.94, -0.61, 0.49], [-0.56, -3.06, 1.12], [0.51, 1.14, -2.79]]}], "infrared_active_frequencies_cm-1": [129, 139, 161, 221, 229, 245, 245, 254, 287, 327, 339, 344, 592, 594, 610], "permittivity_that_each_adds": [3.19, 2.66, 1.13, 2.44, 0.0, 1.73, 1.55, 0.05, 0.05, 1.37, 1.34, 1.47, 0.65, 0.63, 0.55], "other_optical_frequencies_cm-1": [43, 62, 131, 135, 140, 184, 425, 440, 449, 543, 549, 804], "highest_polar_longitudinal_frequency_cm-1": 764}, "ground_state": {"method": "r²SCAN+U", "program": "dft", "energy_above_hull_meV_per_atom": 0, "magnetic_order": "antiferromagnetic"}, "notes_on_the_results": {"notes": ["Of the 18.8 that the ions add to the mean permittivity, 3.19 comes from the vibration at 129 cm⁻¹ (kinetic energy 57% Sr, 24% O and 12% Mo), 2.66 from that at 139 cm⁻¹ (58% Sr, 21% O and 12% Mo) and 2.44 from that at 221 cm⁻¹ (66% Co and 30% O). The polar vibrations' mean frequency, weighted by what each adds and taken over inverse squares, is 190 cm⁻¹.", "The lowest optical vibration's kinetic energy is 95% O, and the highest one's 100% O.", "The structure's symmetry forbids piezoelectricity.", "For comparison, the crystal was relaxed again and calculated wholly in PBEsol, with a U of 3.32 eV on Co and 4.38 eV on Mo. Its volume there is 1.8% smaller. That gives a mean electronic permittivity of 6.00 and a static one of 25.5, with the lowest vibration at 48 cm⁻¹. That relaxation, and any run in PBEsol with phonons or Berry phases, count in this record's times, but not in its values.", "The remaining notes are on the crystal's structure and ground state.", "The crystal's relaxation began in space group Fm-3m with 10 atoms in the primitive cell, and didn't keep that symmetry."]}, "run_times": {"this_property": ["r²SCAN+U finite-difference Γ-point phonons with their ground state (20 atoms, 64 k-points, spin-polarised): 22 min on 16 vCPUs (AMD EPYC).", "r²SCAN+U single point with Berry-phase polarisation, 19 runs (20 atoms, 108 k-points, spin-polarised): 54 s to 2.4 min each on 16 vCPUs (AMD EPYC), summing to 35 min.", "HSE06 single point (20 atoms, 24 k-points, spin-polarised): 5.3 min on 16 vCPUs (AMD EPYC).", "HSE06 DFPT permittivity and Born charges with their ground state (20 atoms, 24 k-points, spin-polarised): 16 min on 32 vCPUs (AMD EPYC).", "PBEsol+U single point, 4 runs (20 atoms, spin-polarised): from 7 s (24 k-points, light settings) to 12 s (32 k-points) on 4 vCPUs (AMD EPYC), summing to 36 s.", "PBEsol+U single point (20 atoms, 192 k-points, spin-polarised): 15 s on 16 vCPUs (AMD EPYC).", "PBEsol+U search for the lowest filling of the orbitals, 2 runs (20 atoms, 15 k-points, spin-polarised, light settings): 4 to 41 s each on 4 vCPUs (AMD EPYC).", "PBEsol+U relaxation (20 atoms, 32 k-points, spin-polarised, 5 steps): 15 s on 16 vCPUs (AMD EPYC).", "PBEsol+U single point with band energies, 3 runs (20 atoms, 192 k-points, spin-polarised): from 14 s (bands at 50 k-points) to 23 s (bands at 92 k-points) on 16 vCPUs (AMD EPYC), summing to 52 s.", "PBEsol+U DFPT Γ-point phonons, permittivity and Born charges with their ground state (20 atoms, 64 k-points, 128-point k-mesh for the field's response in a reduced basis, spin-polarised): 21 min on 16 vCPUs (AMD EPYC).", "Together these used 31 vCPU-hours."]}}